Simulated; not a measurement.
{"material": "amorphous Al₄₈Y₃₇Hf₁₅ oxide", "family": "amorphous high-κ oxides", "design": {"base": "Al", "second": "Y", "second_percent": 37, "third": "Hf", "third_percent": 15, "fourth": null, "fourth_percent": 0, "nitrogen": 0}, "nominal_atomic_percent": {"Al": 18.64, "Hf": 5.83, "O": 61.17, "Y": 14.37}, "method": "One cell of this glass, which learned potentials quenched from the melt and DFT then relaxed. One cell's values scatter about the glass's. Springs kept the hot anions from pairing. So fast a quench leaves more disorder than a real glass has, and the composition may really crystallise or unmix. VASP then calculated the cells in r²SCAN+rVV10 at one k-point, without spin. A cell counts as relaxed if no force is over 0.15 eV/Å. A learned potential proposes how the ions follow a strain or a field, and directions in which it slides are pinned. That can leave one cell's modulus a fifth too high. The moduli are Voigt's averages, an upper bound. Neighbours are counted within 1.32 times the cation's usual distance to its three nearest anions, and their means are over the cations. The mean bond length averages each kind of bond's median. The formation energy is from the elements' crystals and molecules, whose runs had their own cutoff and k-meshes, with no correction. The electrons' responses are plain r²SCAN's. The spectrum is of independent electrons on a finer mesh, with the empty bands raised by HSE06's shift. Tauc's line is fitted where α is 30,000 to 200,000 per cm, and no gap is given where it ends well below the cells' lowest transitions. The index is at 633 nm, from ε∞ in a finite field, with that spectrum's dispersion.", "check_against_measurements": {"summary": "Against measurements on dense films and bulk glasses of oxides and oxynitrides, this method's mean error, and its root-mean-square error in a change, were: density 1% low and 5% (45 cases); Young's modulus 18% low and 21% (29 cases); index 1% high and 3% (34 cases); dielectric constant κ 3% low and 37% (76 cases); Tauc gap 13% low and 23% (31 cases, and 1 with no value). Over amorphous materials of all sorts, they were 1% high and 2% for 50 bond lengths, and 1% high and 13% for 53 coordination numbers. No formation energy or thermal conductivity was compared.", "properties": {"density": {"bar": "met", "least_change_taken_as_resolved": "12%"}, "Young's modulus": {"bar": "missed, with an error in a change of 21% (23% among films), against a bar of 11% and 64% for predicting no change", "least_change_taken_as_resolved": "26%"}, "refractive index": {"bar": "missed, with an error in a change of 4.1% among films, against a bar of 3.5% and 19% for predicting no change", "least_change_taken_as_resolved": "7%"}, "dielectric constant κ": {"bar": "missed, with an error in a change of 37% (45% among films), against a bar of 15% and 90% for predicting no change", "least_change_taken_as_resolved": "57%"}, "Tauc gap": {"bar": "missed, with an error in a change of 23%, against a bar of 9% and 39% for predicting no change", "least_change_taken_as_resolved": "26%"}, "mean bond length": {"bar": "missed, with an error in a change of 2.7% among films, against a bar of 2% and 22% for predicting no change", "least_change_taken_as_resolved": "4%"}, "mean coordination number": {"bar": "missed, with an error in a change of 13% (15% among films), against a bar of 10% and 69% for predicting no change", "least_change_taken_as_resolved": "17%"}}}, "atoms_in_the_cell": {"Al": 19, "Hf": 6, "O": 63, "Y": 15}, "density_g_per_cm3": 5.033, "youngs_modulus_gpa": 108.677, "mean_coordination": 5.25, "mean_bond_length_angstrom": 2.051, "formation_energy_ev_per_atom": -3.554, "static_dielectric_constant": 13.982, "refractive_index": 1.862, "tauc_gap_ev": 5.871, "bulk_modulus_gpa": 90.621, "shear_modulus_gpa": 41.795, "electronic_dielectric_constant": 3.389, "hse06_gap_between_levels_at_gamma_ev": 5.433, "failures": [], "structure_from_the_learned_potential": {"cubic_cell_side_angstrom": 10.913, "positions_angstrom": {"Al": [[2.872, 2.245, 9.425], [5.163, 3.786, 0.117], [4.545, 8.163, 8.031], [3.273, 4.753, 1.976], [2.949, 0.624, 4.425], [1.257, 3.107, 3.296], [3.483, 8.908, 4.873], [6.668, 6.937, 6.504], [0.366, 0.164, 6.135], [0.697, 9.671, 3.387], [0.024, 3.753, 9.383], [9.386, 2.5, 7.013], [6.322, 10.471, 0.691], [10.551, 6.802, 9.994], [1.636, 7.272, 1.318], [9.267, 3.965, 4.291], [7.827, 6.6, 3.761], [6.989, 7.779, 10.294], [6.186, 5.792, 8.933]], "Hf": [[9.442, 5.908, 7.164], [6.735, 10.284, 8.26], [3.483, 1.624, 1.668], [5.735, 10.562, 3.753], [9.898, 9.771, 8.891], [8.239, 2.006, 10.212]], "O": [[8.922, 1.414, 1.103], [4.467, 1.203, 3.407], [6.974, 5.872, 2.334], [7.341, 6.053, 10.286], [10.366, 10.582, 2.516], [6.924, 0.381, 10.151], [8.011, 2.547, 8.135], [7.339, 5.611, 7.619], [4.141, 5.364, 0.507], [4.757, 9.798, 8.924], [10.425, 3.035, 3.351], [2.454, 5.376, 7.288], [1.236, 6.627, 10.635], [2.094, 0.382, 0.946], [6.264, 8.655, 7.072], [9.539, 6.869, 0.521], [7.08, 10.848, 2.219], [9.279, 4.088, 6.07], [9.935, 1.283, 5.85], [6.94, 3.402, 0.126], [2.895, 7.835, 8.894], [8.431, 7.342, 6.164], [4.933, 8.663, 3.758], [0.525, 10.007, 7.542], [3.56, 2.491, 7.794], [9.343, 5.618, 3.696], [10.275, 5.34, 8.979], [2.428, 7.397, 4.925], [6.598, 8.645, 0.852], [5.793, 0.882, 7.404], [0.088, 6.435, 6.129], [3.15, 8.119, 1.137], [8.565, 10.303, 7.42], [4.995, 6.514, 7.21], [4.777, 3.406, 1.909], [10.863, 9.719, 5.006], [4.22, 5.59, 3.277], [1.772, 3.641, 9.592], [4.062, 2.399, 10.676], [0.495, 8.113, 2.499], [10.645, 9.507, 10.797], [3.436, 8.855, 6.689], [1.703, 4.228, 4.626], [4.946, 3.783, 5.596], [1.829, 5.823, 2.25], [2.188, 3.351, 1.791], [1.939, 1.527, 3.361], [7.824, 3.121, 3.783], [5.165, 4.404, 9.215], [1.954, 0.994, 5.95], [4.269, 10.649, 5.28], [4.647, 10.788, 0.995], [10.392, 7.739, 8.497], [8.035, 8.922, 9.532], [5.471, 7.358, 9.465], [7.366, 0.024, 4.747], [9.804, 3.397, 10.649], [6.486, 6.2, 4.88], [2.363, 9.913, 3.863], [8.348, 8.247, 3.489], [10.894, 2.931, 7.825], [2.403, 0.575, 9.225], [9.817, 0.803, 9.518]], "Y": [[3.007, 5.727, 9.457], [1.452, 7.884, 7.155], [8.694, 9.369, 5.446], [9.242, 8.781, 1.54], [0.69, 6.297, 4.038], [1.825, 3.365, 6.71], [3.836, 5.716, 5.534], [3.143, 9.796, 10.561], [3.663, 0.191, 7.401], [8.424, 4.959, 0.872], [5.002, 7.257, 1.998], [5.766, 3.036, 7.45], [0.021, 0.709, 0.52], [5.892, 4.102, 3.647], [8.756, 1.181, 3.223]]}}, "structure_relaxed_by_dft": {"cubic_cell_side_angstrom": 10.9, "positions_angstrom": {"Al": [[2.869, 2.252, 9.415], [5.158, 3.785, 0.113], [4.558, 8.158, 8.027], [3.259, 4.744, 1.966], [2.96, 0.631, 4.419], [1.256, 3.109, 3.281], [3.48, 8.896, 4.849], [6.666, 6.926, 6.499], [0.378, 0.157, 6.129], [0.705, 9.66, 3.373], [0.03, 3.742, 9.385], [9.38, 2.489, 7.009], [6.304, 10.458, 0.697], [10.521, 6.795, 9.98], [1.624, 7.274, 1.308], [9.256, 3.955, 4.291], [7.806, 6.592, 3.755], [6.998, 7.764, 10.295], [6.167, 5.791, 8.912]], "Hf": [[9.427, 5.907, 7.172], [6.724, 10.284, 8.261], [3.489, 1.616, 1.668], [5.732, 10.534, 3.762], [9.9, 9.759, 8.875], [8.223, 2.003, 10.203]], "O": [[8.897, 1.396, 1.102], [4.487, 1.207, 3.41], [6.95, 5.861, 2.33], [7.337, 6.037, 10.267], [10.359, 10.577, 2.512], [6.897, 0.389, 10.145], [8.0, 2.534, 8.129], [7.346, 5.602, 7.612], [4.146, 5.361, 0.508], [4.755, 9.792, 8.911], [10.413, 3.018, 3.354], [2.434, 5.415, 7.279], [1.225, 6.642, 10.608], [2.087, 0.391, 0.936], [6.259, 8.633, 7.083], [9.511, 6.874, 0.522], [7.061, 10.84, 2.222], [9.285, 4.076, 6.068], [9.925, 1.264, 5.851], [6.929, 3.4, 0.135], [2.903, 7.846, 8.888], [8.418, 7.325, 6.138], [4.934, 8.632, 3.753], [0.54, 9.978, 7.53], [3.552, 2.502, 7.784], [9.316, 5.602, 3.677], [10.263, 5.322, 8.98], [2.412, 7.396, 4.903], [6.589, 8.64, 0.862], [5.776, 0.884, 7.393], [0.078, 6.421, 6.108], [3.144, 8.112, 1.131], [8.555, 10.281, 7.419], [5.007, 6.482, 7.238], [4.757, 3.399, 1.902], [10.871, 9.697, 4.996], [4.203, 5.575, 3.274], [1.778, 3.652, 9.586], [4.067, 2.39, 10.659], [0.491, 8.109, 2.486], [10.661, 9.493, 10.777], [3.458, 8.813, 6.665], [1.706, 4.233, 4.611], [4.913, 3.783, 5.587], [1.824, 5.819, 2.23], [2.173, 3.349, 1.767], [1.963, 1.539, 3.35], [7.809, 3.111, 3.796], [5.155, 4.397, 9.211], [1.956, 0.994, 5.939], [4.267, 10.626, 5.273], [4.63, 10.775, 0.998], [10.337, 7.711, 8.469], [8.037, 8.934, 9.557], [5.473, 7.362, 9.472], [7.361, 0.012, 4.757], [9.794, 3.379, 10.648], [6.46, 6.193, 4.876], [2.371, 9.911, 3.842], [8.328, 8.242, 3.476], [10.886, 2.914, 7.831], [2.392, 0.584, 9.21], [9.792, 0.797, 9.508]], "Y": [[3.009, 5.741, 9.453], [1.471, 7.838, 7.134], [8.702, 9.354, 5.444], [9.214, 8.797, 1.528], [0.678, 6.291, 4.023], [1.822, 3.385, 6.699], [3.844, 5.729, 5.516], [3.12, 9.78, 10.543], [3.65, 0.191, 7.394], [8.417, 4.95, 0.882], [4.996, 7.232, 1.978], [5.753, 3.037, 7.434], [0.018, 0.722, 0.522], [5.874, 4.081, 3.64], [8.739, 1.174, 3.225]]}}, "run_times": ["melt and quench on the learned potential PET-MAD-S 1.6 (with VASP's single points, to correct its pressure), 6 runs (98 to 103 atoms): 5,166 to 5,894 s each on 4 vCPUs (AMD EPYC).", "r²SCAN+rVV10 relaxation in VASP, 6 runs (98 to 103 atoms): 209 to 629 s each on 16 vCPUs (AMD EPYC, Intel Xeon).", "r²SCAN response to a field in VASP, 4 runs (98 to 103 atoms): 792 to 2,209 s each on 16 vCPUs (AMD EPYC, Intel Xeon).", "r²SCAN+rVV10 force constants in VASP, 4 runs (98 to 103 atoms): 320 to 910 s each on 16 vCPUs (AMD EPYC, Intel Xeon).", "r²SCAN+rVV10 elastic constants in VASP, 6 runs (98 to 103 atoms): 782 to 2,057 s each on 16 vCPUs (AMD EPYC, Intel Xeon).", "HSE06 levels in VASP, 4 runs (98 to 103 atoms): 120 to 396 s each on 16 vCPUs (AMD EPYC, Intel Xeon).", "r²SCAN optical spectrum in VASP, 4 runs (98 to 103 atoms): 516 to 937 s each on 16 vCPUs (AMD EPYC, Intel Xeon)."]}